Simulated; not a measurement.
{"formula": "Bi2MoO6", "space_group": "Pca2_1", "property": "lattice thermal conductivity", "of": {"temperature_K": 600}, "method": {"name": "the phonons' Boltzmann equation with three-phonon, four-phonon and isotope scattering, and wave-like tunnelling between branches, on forces from r²SCAN", "program": "The DFT code, phono3py 4.13 and FourPhonon 1.3, with our own scripts for the force constants", "known_error": "In our tests near 300 K, some in PBEsol, crystals that were too anharmonic for this method or had imaginary modes came out at 0.3 to 4 times the measured value."}, "notes": ["An element's sites are numbered in the order in which the structure lists them.", "Wavevectors q are in the reciprocal axes of the conventional cell.", "The vibrations are calculated without spin–orbit coupling, which can shift them with such heavy atoms."], "caution": "Some of these results are doubtful; see the notes after them.", "values": {"conductivity_W_per_m_K": null}, "structure": {"cell": {"a": 5.54, "b": 16.318, "c": 5.551}, "sites": [["Bi", "4a", 0.0256, 0.0772, 0.0126], ["Bi", "4a", 0.0234, 0.5771, 0.5], ["Mo", "4a", 0.0073, 0.7496, 0.9806], ["O", "4a", 0.0723, 0.6431, 0.8836], ["O", "4a", 0.0816, 0.1445, 0.4004], ["O", "4a", 0.1973, 0.272, 0.7145], ["O", "4a", 0.2228, 0.7713, 0.6375], ["O", "4a", 0.2352, -0.0003, 0.7257], ["O", "4a", 0.2356, 0.4997, 0.211]], "relaxed_in": "r²SCAN", "starting_structure": "a measured one from the Crystallography Open Database"}, "ground_state": {"method": "r²SCAN", "program": "dft", "energy_above_hull_meV_per_atom": 0, "magnetic_order": "none"}, "notes_on_the_results": {"notes": ["The conductivity isn't settled, since at 600 K the calculated widths of its phonons are on average 10.0% of their frequencies, and we trust this perturbation theory only up to 8%. The fitted force constants give no imaginary phonon.", "The solution itself came to 1.29 W/(m K), as a mean over directions. That and the figures below may be far off, and count as no values. In our tests, crystals that were too anharmonic mostly came out at 0.4 to 0.9 times their measured conductivities, but CuI at 4 times. The force constants were fitted to the forces in 70 randomly displaced supercells, with Born charges found by perturbation theory with r²SCAN.", "By direction, the solution came to 1.38 W/(m K) along a, 0.95 along b and 1.54 along c.", "The heat capacity is 2.77 MJ/(m³ K). In displacements as large as classical thermal motion's, the cubic forces are 19% of the harmonic ones. The strongest bonds set that figure, which says little of a loosely held atom. Over all the modes, most of which carry little heat, the phonons' widths are on average 10.0% of their frequencies. Four-phonon collisions make 20% of the scattering of those that carry the heat.", "Half of the heat is carried by phonons below 86 cm⁻¹, and nine tenths below 759, in a spectrum that reaches 944. Half is carried by free paths of over 0.83 nm, in modes that hold 3.8% of the heat capacity. Half is carried by phonons that are faster than 2.1 km/s, and half by those that live longer than 0.72 ps. These medians follow whichever modes still carry the heat, so more scattering can raise them.", "By frequency, in steps of 100 cm⁻¹ from zero, the shares of the heat are 53, 11, 9, 6, 5, 2, 2, 5 and 5%, with 2% above 900. By branch, counted from the lowest at each wavevector, the first 6 carry 16, 13, 10, 3, 4 and 1%, and the other 102 together 53%.", "These are the 8 modes with the largest shares of the heat on this mesh of 147 wavevectors, each with its number of equivalent wavevectors, its frequency, speed and lifetime, and their joint share: branch 1 at q = (0, 1/3, 1/7), ×4, 23 cm⁻¹, 2.1 km/s, 8.8 ps, 2.7%; branch 3 at q = (0, 1/3, 0), ×2, 24 cm⁻¹, 3.2 km/s, 7.9 ps, 2.6%; branch 1 at q = (1/7, 1/3, 1/7), ×8, 29 cm⁻¹, 2.2 km/s, 4.4 ps, 2.6%; branch 3 at q = (0, 0, 1/7), ×2, 35 cm⁻¹, 3.9 km/s, 3.6 ps, 2.3%; branch 1 at q = (1/7, 0, 0), ×2, 20 cm⁻¹, 2.4 km/s, 9.7 ps, 2.3%; branch 2 at q = (1/7, 0, 1/7), ×4, 30 cm⁻¹, 2.1 km/s, 7.5 ps, 2.2%; branch 2 at q = (0, 1/3, 0), ×2, 19 cm⁻¹, 2.5 km/s, 10 ps, 2.0%; branch 2 at q = (1/7, 0, 0), ×2, 23 cm⁻¹, 2.5 km/s, 7.7 ps, 2.0%. The modes nearest Γ also stand for the longer waves that the mesh misses, so their shares, and those of the lowest frequencies, depend on the mesh. The four-phonon rates are sampled at random, so the lifetime and share of a mode that is scattered mostly that way can be far off.", "It would be 12% higher without four-phonon scattering, the same with one isotope of each element, and the same by relaxation times, which treat every collision as resisting the flow. Tunnelling between modes gives 58% of it, or 0.74 W/(m K), which is left out of the shares of the heat above. Our own correction for the longest sound waves, which phono3py's mesh samples poorly, gives 5% of the conductivity. In grains of 100 nm, whose walls scatter every phonon, it is 1.26 W/(m K), or 98% as much. Of the heat in those grains, tunnelling aside, half is carried below 102 cm⁻¹ and nine tenths below 768, and the lowest three branches carry 35%. With the bulk crystal's tunnelling, the conductivity within such a grain is 1.35 W/(m K) along a, 0.92 along b and 1.50 along c. Tunnelling isn't calculated again for the mean values without four-phonon scattering, with one isotope of each element and in grains, but is held at 0.74 W/(m K).", "By the fitted force constants, the lowest optical mode at Γ is 37 cm⁻¹, moving the atoms mostly along c, with 91% of its kinetic energy on Bi (47% on Bi1 and 44% on Bi2); and the lowest mode of the waves that double the cell, at q = (0, 1/2, 0), is 24 cm⁻¹, moving the atoms mostly along c, with 74% of its kinetic energy on Bi (73% on Bi2), 14% on O and 12% on Mo. Under 40 cm⁻¹ the fit can be off by tens of cm⁻¹, and can hide a weak instability.", "At 600 K its phonons are strongly damped. Heat then also shifts their frequencies, which is left out, and can change the value by a third or more.", "A separate calculation of its harmonic spectrum, by frozen waves, found no imaginary mode at its own wavevectors.", "The remaining notes are on the crystal's structure and ground state.", "Only estimates put some other structures of this formula higher, so one may still be lower. They rest partly on a stored DFT result in the DFT code's r²SCAN+rVV10, shifted by a fit to the scale of the DFT code's r²SCAN, and partly on a structure that a learned potential relaxed, and DFT didn't.", "Without spin–orbit coupling, a wide gap in r²SCAN of an oxide of Bi is typically within about 10% of the measured edge of absorption."]}, "run_times": {"this_property": ["Drawing of randomly displaced supercells: 5 s on 4 vCPUs (AMD EPYC).", "r²SCAN single point, 74 runs: from 13 s (108 atoms, 2 k-points) to 62 s (180 atoms, 3 k-points) on 16 vCPUs, summing to 35 min.", "r²SCAN DFPT permittivity and Born charges with their ground state (36 atoms, 32 k-points, further k-points of its own for the field's response): 62 s on 16 vCPUs (AMD EPYC).", "phono3py and FourPhonon, phonon Boltzmann transport with three-phonon scattering and randomly sampled four-phonon processes, after a fit of force constants to given forces (36 atoms, 147 three-phonon q-points): 12 min on 16 vCPUs (AMD EPYC).", "Together these used 13 vCPU-hours."]}}